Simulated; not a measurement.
{"formula": "YInBr6", "space_group": "C2", "property": "refractive index and optical absorption", "method": {"name": "r²SCAN+rVV10 by independent particles, moved to HSE06's gap, without excitons, local fields, phonons or spin–orbit coupling", "program": "dft", "known_error": "In our tests on 54 crystals with direct gaps over 1.2 eV, it missed the refractive index measured below the gap by 3% on average, while Abbe numbers were about a quarter too high, and absorption near the edge was often only half the measured."}, "notes": ["Local fields would lower the index and the absorption most for light polarised perpendicular to its layers. In our tests on four layered semiconductors, that index less the one within the layers was 0.2 to 0.6 too high, so a large birefringence may be half the real one, and a small one many times too small or of the wrong sign.", "The onsets share the error of HSE06's gap. In our tests on 31 oxides and halides of Zn, Cd, Ga, In, Ge, Sn or Sb, HSE06's gap was nearly always narrower than the measured one, by 0.55 eV on average.", "The remaining notes are on the crystal's structure and ground state.", "The gap of a halide in r²SCAN+rVV10 is typically 25 to 35% too narrow, by our tests."], "caution": "Some of these results are doubtful; see the notes after them.", "structure": {"cell": {"a": 6.889, "b": 11.922, "c": 6.739, "beta": 109.65}, "sites": [["Y", "2a", 0, 0, 0], ["In", "2a", 0, 0.3325, 0], ["Br", "4c", 0.2333, 0.1719, 0.2513], ["Br", "4c", 0.2379, 0.3358, 0.7553], ["Br", "4c", 0.2546, 0.9903, 0.7525]], "relaxed_in": "r²SCAN+rVV10", "starting_structure": "a calculated one from the Open Quantum Materials Database"}, "values": {"refractive_index_at_long_wavelengths": 1.94, "electronic_permittivity": 3.75, "refractive_index_at_589_nm": 2.0, "refractive_index_at_589_nm_by_polarisation": {"nearly perpendicular to the ab plane": 1.97, "at 3° from a": 2.01, "along b": 2.01}, "birefringence_at_long_wavelengths": 0.031, "birefringence_at_589_nm": 0.039, "abbe_number": 21, "onset_of_direct_absorption_at_1_per_μm_eV": 3.91, "onset_above_band_gap_eV": 0.14, "onset_of_direct_absorption_at_10_per_μm_eV": 4.12, "direct_absorption_at_589_nm_per_μm": 0, "efficiency_of_an_ideal_solar_cell_0.5_μm_thick_by_direct_absorption_percent": 0.1}, "ground_state": {"method": "r²SCAN+rVV10", "program": "dft", "energy_above_hull_meV_per_atom": 12, "magnetic_order": "none"}, "notes_on_the_results": {"notes": ["Every transition is moved up by 0.67 eV, which makes the least direct gap 3.80 eV, as in HSE06. The band gap in HSE06 is 3.77 eV, and without phonons nothing is absorbed between the two.", "The transition across r²SCAN+rVV10's least direct gap, at Γ, is weak: its Kane energy 2|p|²/m is 0.57 eV, as a mean over polarisations. The first transition at that point whose mean Kane energy is 1 eV or more lies 0.15 eV higher.", "Some polarisation reaches 1 per μm at 3.82 eV, and at 3.95 eV all of them do, a spread of 0.13 eV. The first polarisation lies nearly perpendicular to the ab plane and the last along b, 90° apart.", "Up to 11 eV, the mean ε₂, smoothed by 0.1 eV, has peaks of 1.9 at 4.6 eV, 4.8 at 6.7 eV, 7.5 at 8.5 eV and 3.2 at 10.0 eV.", "Spin–orbit coupling, which is left out, narrows the band gap by 0.06 eV, and may move the onsets by as much."]}, "run_times": {"this_property": ["HSE06 single point with band energies (8 atoms, 3×3×3 k-mesh, bands at 7 k-points): 23 s on 16 vCPUs (Intel Xeon).", "r²SCAN+rVV10 single point with independent-particle optics (8 atoms, 80 k-points, 84 bands, k·p interpolation between the k-points): 1.9 min on 4 vCPUs (Intel Xeon).", "r²SCAN+rVV10 single point with independent-particle optics (8 atoms, 80 k-points, 1 k-point for the optics, 24 empty bands): 71 s on 4 vCPUs (Intel Xeon).", "Together these used 18 vCPU-minutes."]}}